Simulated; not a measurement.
{"title": "HF breaking the Si–Si back bond of (*Ge)(*GeH)(*Si)SiF, on Si₀.₅Ge₀.₅(100)-(2×1), with one H on each dimer atom, at site 2", "sort": "cleavage of a back bond", "process": "chemical etching, by neutral molecules or atoms in a vacuum, with no ions, light or solvent", "equation": "(*Ge)(*GeH)(*Si)SiF + HF(g) → (*Ge)(*GeH)SiF₂ + *SiH", "notation": "A star marks an atom that is bound to the rest of the solid, a dot a dangling bond, and (g) one molecule or atom in the gas.", "surface": "Si₀.₅Ge₀.₅(100)-(2×1), with one H on each dimer atom. On the reacting Si atom, F took the place of H.", "molecules": ["HF, hydrogen fluoride"], "series": [{"series": "A molecule breaks one of a surface atom's bonds (the etchant: HF; the surface: Si₀.₅Ge₀.₅(100)-(2×1), with one H on each dimer atom; the site: 2; the bond: to *Si (a back bond); the atom's end groups: F; the atom's bonds to the solid: 3)", "what_changes": "the proton's relay", "here": "none"}, {"series": "A molecule breaks one of a surface atom's bonds (the etchant: HF; the proton's relay: none; the surface: Si₀.₅Ge₀.₅(100)-(2×1), with one H on each dimer atom; the site: 2; the atom's end groups: F; the atom's bonds to the solid: 3; the kind of bond: one to the solid)", "what_changes": "the bond", "here": "to *Si (a back bond)"}, {"series": "A molecule breaks one of a surface atom's bonds (the etchant: HF; the proton's relay: none; the surface: Si₀.₅Ge₀.₅(100)-(2×1), with one H on each dimer atom; the site: 2; the bond: to *Si (a back bond); the atom's bonds to the solid: 3)", "what_changes": "the atom's end groups", "here": "F"}, {"series": "A molecule breaks one of a surface atom's bonds (the etchant: HF; the proton's relay: none; the atom's end groups: F; the atom's bonds to the solid: 3; the kind of bond: one to the solid)", "what_changes": "the surface and its site, and where an atom has unlike bonds the one that breaks", "here": "Si₀.₅Ge₀.₅(100)-(2×1), with one H on each dimer atom; site 2; (*Ge)(*GeH)(*Si)SiF; bond to *Si (a back bond)"}, {"series": "A molecule breaks one of a surface atom's bonds (the etchant: HF; the proton's relay: none; the surface: Si₀.₅Ge₀.₅(100)-(2×1), with one H on each dimer atom; the site: 2; the atom's end groups at first: F; the kind of bond: one to the solid; the earlier steps' gas: HF)", "what_changes": "the number of earlier steps on that atom, and where an atom has unlike bonds the one that breaks", "here": "0, (*Ge)(*GeH)(*Si)SiF, bond to *Si (a back bond)"}], "method": {"slab": "The slab was cut from the bulk crystal, with 7 atomic layers and an H-capped back. The lowest 2 layers and their H are held. For this record DFT relaxed all but the 32 held atoms of the slab's 80 (Ge₂₈Si₂₈H₂₃F), in a periodic cell of 11.07 by 11.07 Å at 90° (1.22 nm²) that is 25 Å high. The cell's sides and the held atoms' places were set beforehand, with our DFT code, another plane-wave PAW code.", "dft": "Plane-wave PAW DFT in VASP 6.6.1, with a cutoff of 500 eV, a 2×2 mesh of k-points shifted from Γ by 0.5 and 0.5 of a step, Gaussian smearing of 0.01 eV and a dipole correction. Each gas is one molecule in a box, at the same cutoff. The PAW datasets are VASP's F_GW_new, Ge_GW, H_GW and Si, whose projectors are applied in real space on slabs. Structures were converged on r²SCAN+rVV10's own forces, to 0.03 eV/Å unless a doubt says otherwise, by our optimiser, in which a learned potential only chooses the next point. Each energy is then a single point from a fresh start, with its total moment held at a whole number. Where a closed shell on a slab had orbitals that polarise easily, or a narrow gap, a start with opposed moments was tried too, and a triplet if that won, if the gap was narrow or, in r²SCAN+rVV10, if one atom had filled and empty levels close together. A molecule with a small gap was tried at other total moments. Other methods began from r²SCAN+rVV10's moments, and on a slab kept an open shell's total. The lowest state is given, and that search can miss a lower one. The values in HSE06-D3(BJ), rev-vdW-DF2 and RPBE are such single points on r²SCAN+rVV10's structures, and not those methods' own minima or saddles. RPBE has no dispersion term, so can put a state that dispersion binds, as it does a large adsorbed molecule, far too high. Short launches in RPBE start each run, seed its spins, and print the charges of r²SCAN+rVV10's orbitals, which they then hold still. Their energies and forces, of which VASP can warn, aren't used. HSE06's exact exchange is on VASP's coarser grid (PRECFOCK = Fast), which by an estimate puts about 1% of such cases off by 0.02 to 0.05 eV, or over 10% of a small value.", "search": "Paths were searched with the potential PET-MAD (PET-MAD-S 1.6, learned from r²SCAN without spin), with D3(BJ) added. From 1 choice of reacting atoms it relaxed 99 poses with the bonds half made, tried to climb from 5 of them to saddles, and drove the bonds from 10 other starts, and found 12 paths, repeats included. 2 of the lowest paths were then tried in DFT. The record gives one that runs downhill from the gas if there is one, and otherwise the lowest, preferring those without side reactions. Each saddle has a negative curvature in DFT, and was followed down on both sides. A lower path, or another reaction altogether, may exist. Any barrier between the gas and the path's start wasn't searched for in DFT. Beside those counts, a second search from 26 new starts, with another learned potential, offered DFT one further path. The lowest product was also sought by a second search, from new starts.", "clusters": "A value “on a cluster” is the slab's in HSE06-D3(BJ), plus the named method's less HSE06-D3(BJ)'s on H16F2Ge4Si5, which is cut from each structure around the reacting atoms, with H on its 12 cut bonds. A gas is its own cluster. Those runs are PySCF's, all-electron and scalar-relativistic (X2C), with density fitting and no counterpoise correction. The functionals are in x2c-TZVPPall with added diffuse functions, and the VV10 and rVV10 terms are evaluated on densities that were converged without them. Whatever the cluster leaves out, such as most of a molecule's binding by dispersion, stays the hybrid's. As a test of the cut, the change from r²SCAN+rVV10 to HSE06-D3(BJ) in the barrier differs by 0.02 eV between cluster and slab, or 1% of that value. In six steps of deposition, ωB97M-V's values on a cluster lay a mean 0.07 eV (6%) from its values on the whole slab in our DFT code, mostly binding more, and 0.19 eV (25%) for one adsorption.", "zero_point_terms": "They are harmonic, from the vibrations of 12 atoms at and around the reacting bonds, with all the others held. DFT's are from central differences of 0.03 Å, which soften the turning of an X–H, so that a free H₂'s or HF's reads up to about 200i cm⁻¹. "}, "known_errors": ["Where 17 saddles from the same search were set against experiments, mostly for small molecules on silicon and metals, r²SCAN+rVV10's energy from the gas was off by 0.38 eV on average (70% of their mean size), and too low in 16. Against seven measured activation energies of eliminations from silanes, halodisilanes and germanes in the gas, r²SCAN+rVV10 with zero-point terms was off by 0.18 eV on average (8%), and missed our mark on the changes between like reactions (0.28 eV off, or about 100% of their mean size). On those molecules ωB97M-V (7%) and CCSD(T) (5%) met our marks. The highest step of one atom's removal didn't predict the measured activation energies of eight whole etches of Si and SiO₂, and missed our mark. Three of those, all by halogens or their atoms, had a stage for which no path to a stable product was found, and the other five were off by 0.8 eV on average (about 80%). These checks, and any counts of repeated searches, are from calculations in our DFT code, another code. The quickest 26 of 28 steps that were searched afresh in both codes had the same sort of outcome, though in one a search found only a part of the path. Their r²SCAN+rVV10 barriers and other energies differed by a mean 0.018 eV (under 2%), and by at most 0.05 eV but for two reaction energies (0.13 and 0.28 eV), whose searches probably found different products. The other 2 weren't compared.", "In a random 44 steps with a whole barrier, a harder search from another seed moved that by a mean 0.04 eV (3%), and lowered no highest saddle by over 0.05 eV, but in two it found only a barrier 0.3 or 0.5 eV (5 or 48%) higher. Of eight with a partial or stray path, it lowered one by 1.05 eV (75% of those barriers' mean). Of 11 with no barrier, it gave a saddle in one. ", "Energies are electronic ones, extrapolated to no smearing, with no zero-point, thermal or entropy terms and no spin–orbit coupling. They hold for this slab and coverage, and the slab's size wasn't varied for this case."], "doubts": ["The alloy is one random arrangement, with each layer half Ge and every dimer Si–Ge, whereas Ge gathers at a real face."], "reacting_bonds": {"mechanism_searched": "The reacting Si atom gains F, and the Si atom from which it parts gains H.", "site_and_mechanism": "directly", "bonds_to_form": ["Si49–F81", "Si42–H82"], "bonds_to_break": ["F81–H82", "Si49–Si42"]}, "outcome": "One saddle was found on the path.", "values": [{"quantity": "barrier", "definition": "The energy of the saddle less that of the path's start.", "eV": {"r²SCAN+rVV10": 1.55, "HSE06-D3(BJ)": 1.73, "rev-vdW-DF2": 1.49, "RPBE": 1.59, "ωB97M-V on a cluster": 1.8}, "agreement": "The slab's 3 methods with dispersion span 0.24 eV, or 15% of r²SCAN+rVV10's value.", "zero_point_term_to_add_eV": {"r²SCAN+rVV10": -0.15}}, {"quantity": "saddle's energy from the gas", "definition": "The energy of the saddle less that of the reactants apart. It's negative where the saddle lies below the gas's level.", "eV": {"r²SCAN+rVV10": 1.16, "HSE06-D3(BJ)": 1.4, "rev-vdW-DF2": 1.14, "RPBE": 1.53, "ωB97M-V on a cluster": 1.45}, "agreement": "The slab's 3 methods with dispersion agree on the sign, and span 0.26 eV, or 22% of r²SCAN+rVV10's value. RPBE, without dispersion, has the same sign as r²SCAN+rVV10.", "zero_point_term_to_add_eV": {"r²SCAN+rVV10": -0.08}}, {"quantity": "reverse barrier", "definition": "The energy of the saddle less that of the path's end.", "eV": {"r²SCAN+rVV10": 2.14, "HSE06-D3(BJ)": 2.16, "rev-vdW-DF2": 1.98, "RPBE": 2.03, "ωB97M-V on a cluster": 2.43}, "agreement": "The slab's 3 methods with dispersion span 0.18 eV, or 8% of r²SCAN+rVV10's value.", "zero_point_term_to_add_eV": {"r²SCAN+rVV10": -0.11}}, {"quantity": "adsorption energy", "definition": "The energy of the path's start less that of the reactants apart. It's negative where the gas binds, before it reacts. Only places near the reacting sites were searched.", "eV": {"r²SCAN+rVV10": -0.39, "HSE06-D3(BJ)": -0.33, "rev-vdW-DF2": -0.35, "RPBE": -0.06, "ωB97M-V on a cluster": -0.35}, "agreement": "The slab's 3 methods with dispersion agree on the sign, and span 0.06 eV, or 15% of r²SCAN+rVV10's value. RPBE, without dispersion, has the same sign as r²SCAN+rVV10.", "zero_point_term_to_add_eV": {"r²SCAN+rVV10": 0.07}}, {"quantity": "reaction energy", "definition": "The energy of the path's end less that of the reactants apart. It's negative where the step releases energy. The product is the minimum in which this path ends, and may not be the lowest.", "eV": {"r²SCAN+rVV10": -0.98, "HSE06-D3(BJ)": -0.76, "rev-vdW-DF2": -0.85, "RPBE": -0.49, "ωB97M-V on a cluster": -0.98}, "agreement": "The slab's 3 methods with dispersion agree on the sign, and span 0.22 eV, or 22% of r²SCAN+rVV10's value. RPBE, without dispersion, has the same sign as r²SCAN+rVV10.", "zero_point_term_to_add_eV": {"r²SCAN+rVV10": 0.03}}], "rate_constants": {"about": "log₁₀ of rates in s⁻¹ over one saddle at one site, by harmonic transition-state theory. Each takes its method's energies, and r²SCAN+rVV10's quantum vibrations of the atoms that the zero-point terms cover, with those under 50 cm⁻¹ raised to that. The spread is that of the methods with dispersion. It isn't the whole error, since tunnelling, other paths, anharmonic motion and the other atoms' entropy are left out. None is given where a barrier is too low for the theory, or from a molecule that the method binds by under 3kT. They haven't been checked against measurements, and aren't rates of growth or etching.", "tables": [{"of": "From the gas over the saddle. It's for a free site and an ideal gas at 1 Torr, and holds while adsorbed molecules mostly desorb again. None is given where they would mostly fill the site.", "rates": [{"celsius": 25, "log10_per_second": {"r²SCAN+rVV10": -15.0, "HSE06-D3(BJ)": -19.1, "rev-vdW-DF2": -14.6, "RPBE": -21.3, "ωB97M-V on a cluster": -19.9}, "spread_in_decades": 5.3}, {"celsius": 250, "log10_per_second": {"r²SCAN+rVV10": -7.3, "HSE06-D3(BJ)": -9.6, "rev-vdW-DF2": -7.0, "RPBE": -10.8, "ωB97M-V on a cluster": -10.1}, "spread_in_decades": 3.1}, {"celsius": 600, "log10_per_second": {"r²SCAN+rVV10": -3.0, "HSE06-D3(BJ)": -4.4, "rev-vdW-DF2": -2.9, "RPBE": -5.2, "ωB97M-V on a cluster": -4.7}, "spread_in_decades": 1.8}]}, {"of": "From the path's start over the saddle. The molecule can desorb instead, so this doesn't rank gases by how readily they react.", "rates": [{"celsius": 25, "log10_per_second": {"r²SCAN+rVV10": -11.4, "HSE06-D3(BJ)": -14.4, "rev-vdW-DF2": -10.3, "RPBE": null, "ωB97M-V on a cluster": -15.5}, "spread_in_decades": 5.2}, {"celsius": 250, "log10_per_second": {"r²SCAN+rVV10": -1.1, "HSE06-D3(BJ)": -2.9, "rev-vdW-DF2": -0.5, "RPBE": null, "ωB97M-V on a cluster": -3.5}, "spread_in_decades": 3.0}, {"celsius": 600, "log10_per_second": {"r²SCAN+rVV10": 4.3, "HSE06-D3(BJ)": 3.3, "rev-vdW-DF2": 4.7, "RPBE": null, "ωB97M-V on a cluster": 2.9}, "spread_in_decades": 1.8}]}, {"of": "Backwards from the path's end over the saddle.", "rates": [{"celsius": 25, "log10_per_second": {"r²SCAN+rVV10": -21.7, "HSE06-D3(BJ)": -21.9, "rev-vdW-DF2": -19.0, "RPBE": -19.7, "ωB97M-V on a cluster": -26.6}, "spread_in_decades": 7.6}, {"celsius": 250, "log10_per_second": {"r²SCAN+rVV10": -6.7, "HSE06-D3(BJ)": -6.8, "rev-vdW-DF2": -5.1, "RPBE": -5.5, "ωB97M-V on a cluster": -9.5}, "spread_in_decades": 4.4}, {"celsius": 600, "log10_per_second": {"r²SCAN+rVV10": 1.4, "HSE06-D3(BJ)": 1.3, "rev-vdW-DF2": 2.3, "RPBE": 2.0, "ωB97M-V on a cluster": -0.3}, "spread_in_decades": 2.6}]}]}, "notes": ["A separate search over sites and conformers found no product of this equation alone that lies more than 0.05 eV below this path's."], "states": {"about": "All of these are r²SCAN+rVV10's, unless a key names another method. An atom's number is its place in the cell, and a bonded neighbour is any atom within about 1.3 times the sum of the covalent radii, which at a saddle can be a mere contact. Energies count from the surface before the step, with any arriving gas far away. An imaginary wavenumber is from DFT's curvature along a direction that the optimiser's model gave, so its size is roughly a lower limit. Stiff vibrations are the harmonic ones above 1300 cm⁻¹, of the atoms around the reacting bonds alone. A slab's gap and edges are those of the whole thin slab at its k-points, surface states and underside included, so they aren't the material's own. Those points omit Γ, so they can overstate even the slab's gap, and serve only to compare states. Where a molecule has no bound empty level, its LUMO is a state of its box. The dipole is the whole cell's, and is positive where its positive end is on top. Bader's charges are left out where their basins were doubtful, and on a slab with covalent bonds between like atoms, where their signs can mislead. Hirshfeld's are on another scale, and are usually several times smaller. ", "in_order": [{"state": "the surface before the step", "is": "a minimum", "lengths_Å": {"Si49–Si42": 2.36}, "stiff_vibrations_per_cm": [2082, 2094], "bonded_neighbours_Å": {"Si42": "Si37 2.36, Si49 2.36, Si34 2.39, Ge50 2.41", "Si49": "F80 1.61, Si42 2.36, Ge41 2.40, Ge52 2.46"}, "hirshfeld_charges_e": {"Si42": -0.01, "Si49": 0.19}, "gap_eV": {"r²SCAN+rVV10": 1.63, "HSE06-D3(BJ)": 2.02}, "band_edges_from_the_vacuum_eV": {"r²SCAN+rVV10": {"highest_filled": -5.23, "lowest_empty": -3.6}, "HSE06-D3(BJ)": {"highest_filled": -5.45, "lowest_empty": -3.44}}, "dipole_e_Å": -0.11}, {"state": "the arriving gas", "is": "a molecule of HF", "lengths_Å": {"F81–H82": 0.92}, "stiff_vibrations_per_cm": [4055], "bonded_neighbours_Å": {"F81": "H82 0.92", "H82": "F81 0.92"}, "hirshfeld_charges_e": {"F81": -0.22, "H82": 0.22}, "homo_lumo_gap_eV": {"r²SCAN+rVV10": 9.72, "HSE06-D3(BJ)": 10.73}}, {"state": "the path's start", "is": "a minimum", "energy_eV": -0.39, "lengths_Å": {"Si49–F81": 3.49, "Si42–H82": 3.24, "F81–H82": 0.94, "Si49–Si42": 2.36}, "stiff_vibrations_per_cm": [2080, 2106, 3724], "bonded_neighbours_Å": {"Si42": "Si49 2.36, Si37 2.36, Si34 2.38, Ge50 2.41", "Si49": "F80 1.65, Si42 2.36, Ge41 2.39, Ge52 2.45", "F81": "H82 0.94", "H82": "F81 0.94"}, "hirshfeld_charges_e": {"Si42": -0.01, "Si49": 0.18, "F81": -0.19, "H82": 0.15}, "gap_eV": {"r²SCAN+rVV10": 1.6, "HSE06-D3(BJ)": 1.99}, "dipole_e_Å": -0.08}, {"state": "the saddle", "is": "a saddle", "energy_eV": 1.16, "lengths_Å": {"Si49–F81": 1.96, "Si42–H82": 1.73, "F81–H82": 1.24, "Si49–Si42": 2.68}, "angles_deg": {"H82–F81–Si49": 66, "Si42–Si49–F81": 78, "F81–H82–Si42": 173, "Si49–Si42–H82": 43}, "imaginary_wavenumber_per_cm": 914, "stiff_vibrations_per_cm": [2074, 2099], "bonded_neighbours_Å": {"Si42": "H82 1.73, Si37 2.36, Si34 2.41, Si49 2.68, Ge50 2.40", "Si49": "F80 1.61, F81 1.96, H82 1.83, Ge41 2.38, Ge52 2.52, Si42 2.68", "F81": "H82 1.24, Si49 1.96", "H82": "F81 1.24, Si42 1.73, Si49 1.83"}, "hirshfeld_charges_e": {"Si42": 0.01, "Si49": 0.26, "F81": -0.16, "H82": 0.02}, "gap_eV": {"r²SCAN+rVV10": 1.7, "HSE06-D3(BJ)": 2.09}, "dipole_e_Å": -0.21}, {"state": "the path's end", "is": "a minimum", "energy_eV": -0.98, "lengths_Å": {"Si49–F81": 1.6, "Si42–H82": 1.49, "F81–H82": 2.3, "Si49–Si42": 3.61}, "stiff_vibrations_per_cm": [2077, 2108, 2155], "bonded_neighbours_Å": {"Si42": "H82 1.49, Si37 2.34, Si34 2.35, Ge50 2.40", "Si49": "F81 1.60, F80 1.61, Ge52 2.43, Ge41 2.44", "F81": "Si49 1.60", "H82": "Si42 1.49"}, "hirshfeld_charges_e": {"Si42": 0.06, "Si49": 0.34, "F81": -0.18, "H82": -0.09}, "gap_eV": {"r²SCAN+rVV10": 1.76, "HSE06-D3(BJ)": 2.16}, "dipole_e_Å": -0.2}]}, "structures": {"about": "Positions in Å of the reacting groups and the atoms that hold them, with the vacuum along +z. The minima and saddles are r²SCAN+rVV10's. The slab is periodic in its plane, so two bonded atoms may be printed a cell apart.", "the path's start": "Si34 5.53 8.31 12.65; Si37 8.28 5.54 12.36; Ge41 4.20 4.07 13.97; Si42 7.00 6.86 13.84; Si49 6.09 5.06 15.06; Ge50 8.80 7.78 15.14; Ge52 7.80 3.30 15.17; F80 5.72 5.57 16.58; F81 5.42 8.18 16.48; H82 5.51 7.27 16.68", "the saddle": "Si34 5.56 8.34 12.62; Si37 8.27 5.50 12.38; Ge41 4.19 4.02 13.95; Si42 7.04 6.89 13.84; Si49 5.87 4.99 15.33; Ge50 8.84 7.80 15.16; Ge52 7.78 3.36 15.18; F80 5.80 4.82 16.93; F81 4.72 6.54 15.65; H82 5.65 6.75 14.86", "the path's end": "Si34 5.53 8.37 12.57; Si37 8.27 5.54 12.34; Ge41 4.21 4.02 14.11; Si42 7.02 6.96 13.72; Si49 5.88 4.29 15.87; Ge50 8.77 7.78 15.14; Ge52 7.92 3.14 15.25; F80 5.35 3.28 17.00; F81 6.01 5.65 16.71; H82 6.11 6.04 14.45"}, "run_times": ["search for the step's paths with the learned potential PET-MAD and D3(BJ) (82 atoms): 517 s on 16 vCPUs (Intel Xeon).", "starts for a second search with the learned potential PET-MAD and D3(BJ) (82 atoms): 195 s on 8 vCPUs (AMD EPYC).", "searches for saddles and their ends with a learned potential, and not DFT (82 atoms): 28 s on one shared H100.", "single points on a second search's paths with the learned potential PET-MAD and D3(BJ) (82 atoms): 29 s on 4 vCPUs (AMD EPYC).", "search for the lowest product with the learned potential PET-MAD and D3(BJ) (82 atoms): 184 s on 16 vCPUs (AMD EPYC).", "first guesses at the step's saddles with the learned potential PET-MAD and D3(BJ) (82 atoms): 346 s on 16 vCPUs (AMD EPYC).", "relaxations with a learned potential, and not DFT (82 atoms): 33 s on one shared H100.", "checks of the proposed structures with the learned potential PET-MAD and D3(BJ) (82 atoms): 19 s on 8 vCPUs (AMD EPYC).", "single points of a molecule or a capped cluster in HSE06-D3(BJ), ωB97M-V, r²SCAN+rVV10, in a triple-zeta basis, in PySCF, 4 runs (25 to 27 atoms): 255 to 319 s each on 16 vCPUs (AMD EPYC).", "single points of a molecule or a capped cluster in HSE06-D3(BJ), ωB97M-V, r²SCAN+rVV10, in a triple-zeta basis, in PySCF (2 atoms): 10 s on 8 vCPUs (AMD EPYC)."]}